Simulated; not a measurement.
{"formula": "Ag2AuGa", "space_group": "Pnma", "property": "Mössbauer parameters", "of": {"nucleus": "197Au"}, "method": {"name": "r²SCAN", "program": "dft", "known_error": "Those of linear gold(I) were 11 to 38% too small, and those of square-planar gold(III) up to 1.9 mm/s off, most of all where the measured one is near zero."}, "notes": ["Spin–orbit coupling is left out, which can move the gradients at and beside Au. In our tests it moved some heavy elements' by next to nothing, and Bi's in Bi₂Se₃ by over half.", "The line was fitted to shifts from −1.47 to +2.45 mm/s, so one outside that range may be further off."], "values": {"sites": {"Au": {"isomer_shift_mm_per_s": null, "quadrupole_splitting_mm_per_s": 2.19, "Vzz_1e21_V_per_m2": 20.4, "asymmetry": 0.26, "Vzz_axis": "along a (towards a neighbouring Ga)"}}}, "structure": {"cell": {"a": 5.839, "b": 9.399, "c": 5.143}, "sites": [["Ag", "8d", 0.1242, 0.0161, 0.2504], ["Au", "4c", 0.3634, 0.25, 0.0164], ["Ga", "4c", 0.4009, 0.25, 0.5207]], "relaxed_in": "r²SCAN", "starting_structure": "a calculated one from the Alexandria database"}, "ground_state": {"method": "r²SCAN", "program": "dft", "energy_above_hull_meV_per_atom": 47, "magnetic_order": "none"}, "notes_on_the_results": {"notes": ["The parameters are for atoms at rest. Velocities are for the γ ray of 77.3 keV. The splitting has the sign of eQVzz, for the ground level's tabulated quadrupole moment Q of +547 mb (Stone, IAEA, INDC(NDS)-0833, 2021).", "At Au the isomer shift comes out as +3.22 mm/s.", "By Löwdin's projections in the DFT code, Au's d orbitals hold 9.66 electrons, and dxy + dx²−y² − (dxz + dyz)/2 − dz² is −0.01, with z along the axis of Vzz. These counts move charge from anions to cations, so they compare only between sites with like neighbours, and to about 0.03 electron. A positive imbalance makes Vzz more positive, but uneven p orbitals, which aren't counted, often outweigh it.", "The isomer shift is against a source in Pt, from the density at the nucleus by a straight line that is fitted to the measured shifts of 12 sites. It misses those by nearly a fifth of their range, so the shift isn't given as a value."]}, "run_times": {"this_property": ["r²SCAN single point with electric field gradients (16 atoms, 640 k-points): 1.9 min on 4 vCPUs (Intel Xeon).", "r²SCAN single point with electric field gradients on a coarser k-mesh as a check (16 atoms, 300 k-points): 56 s on 4 vCPUs (Intel Xeon).", "r²SCAN single point (16 atoms, 336 k-points): 52 s on 16 vCPUs (Intel Xeon).", "Together these used 25 vCPU-minutes."]}}